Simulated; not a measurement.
{"subject": "A step of wet etching: the Si–Si bond of SiH₂–Si on an edge of a ten-atom cage cut from silicon and capped with H, as on a (100) face, attacked in water by H₂O₂, as an oxidant, with 3 further water molecules", "context": "The cluster is a free molecule that stands for one site of silicon, with no lattice to hold it. The etchant is met in peroxide baths. Clusters and etchants are crossed systematically, so this needn't be a workable etch, and one step's rate isn't a film's etch rate.", "cluster_smiles": "[SiH2]1[SiH]2[SiH2][SiH]3[SiH2][SiH]1[SiH2][SiH:2]([SiH2]2)[SiH2:1]3", "etchant_smiles": "[OH:3][OH:4]", "numbered_atoms": "1 is the centre, 2 leaves it, and 3 or an atom like it attacks, and parts from 4. Protons on N, O, S and halogens are free to move, so the names are of the starting forms.", "total_charge": 0, "method": {"search": "A learned potential (OrbMol-v2), with a correction for the solvent that we fitted to DFT, searched at random for the complexes, intermediates and saddles, with protons passing directly or by way of the other molecules. It kept only paths on which the named etchant breaks the named bond, though a water may bind the centre too, and which leave the cluster's other bonds whole. So an attack by another of the molecules, on another bond or on a capping group may be faster. Most of that search ran on a quicker network that we taught to copy the potential, which then refined the lowest. All structures are closed shells, so no path by way of radicals, or of the solid's own electrons and holes, was searched.", "structures_and_vibrations": "B3LYP-D4 in PySCF, in a C-PCM continuum of water with SMD's radii (but at least 2 Å for metals), then converged the lowest candidates, followed each saddle downhill to both its ends by relaxations in short steps, and gave the vibrations, by differences of its forces. Its basis is def2-SVP on H to F, and def2-TZVP on heavier atoms without the main groups' f functions, with diffuse functions on N, chalcogens and halogens. Every structure, vibration and energy here is from DFT or beyond. ", "energies": "Final energies are single points by PySCF, in the def2-TZVPD basis with density fitting, in SMD's continuum of water at 25 °C, with SMD18's radii for Br and I and at least 2 Å for each metal. Elements past Kr have def2's scalar-relativistic core potentials, and there is no other relativity, no spin–orbit coupling and no counterpoise correction. The second continuum is C-PCM, with 1.2 times the van der Waals radii (1.32 Å for H, and at least 2.4 Å for metals) and no surface tensions. The values in a vacuum are on the same structures. There most ions with two or more negative charges don't bind their last electrons, which only the basis holds in. CCSD(T) is a composite estimate of its basis limit in a vacuum, with ωB97M-V's solvation energy added: Hartree–Fock in quadruple zeta, MP2's correlation extrapolated from triple and quadruple zeta (both by PySCF), and Psi4's DLPNO-CCSD(T) less its local MP2 in triple zeta, with its normal cut-offs, but for a tight one on pairs and looser ones on triples. The bases are jun-cc-pV(n+d)Z for H, B to F and Al to Cl, cc-pwCVnZ for the d block, and aug-cc-pwCVnZ less its highest diffuse shell for the heavier p block, with core potentials from Cu on. The d block's outer cores and the heavier p block's d shells are correlated, and other cores are frozen. On 14 small reactions of ours, the local approximation was 0.014 eV (0.6% of their mean size) from canonical CCSD(T) on average, and at most 0.04 eV (3%), and bound every complex a little too weakly.", "charges_and_bond_orders": "Charges, Wiberg's bond orders (both in intrinsic atomic orbitals) and frontier levels are ωB97M-V's in SMD. Atoms are numbered by their lines in that point's own structure, and angles are in degrees.", "free_energies": "A free energy adds to each method's energy the zero-point and thermal terms of a rigid rotor and harmonic oscillator, with Grimme's free-rotor entropy for soft modes, at 1 mol/L. Each state is the lowest arrangement that was found for it, with no symmetry number or entropy of conformers, so values are for one bond. Changes of conformer and of hydrogen bonds, the moves of protons away from an intermediate's centre or within the reactants' and products' complexes, and a metal's uptake of water are all taken to be fast.", "barriers_and_rates": "The barrier is the largest rise in free energy along the path, from the separate reactants, their complex, or any intermediate that is reached before that rise's top. B3LYP-D4, with estimated thermal terms, judges which minima off the path are so reached. But where such a minimum seemed deep enough to raise the barrier, and its way in lay within about 30 kJ/mol of that top, ωB97M-V at 25 °C settles it for all methods. Every method's barrier is along the path that is lowest by ωB97M-V, which needn't be its own lowest. Rates are Eyring's, with no tunnelling or recrossing. The continuum is that of pure water at 25 °C at every temperature, which is a rough stand-in for a hot or concentrated bath, and its own entropy is counted in the energy. Bringing molecules together costs a gas's entropy here, so a barrier from the separate reactants probably grows too fast with temperature, by roughly 15 kJ/mol in 100 K, and these rates give no reliable activation energy."}, "known_errors": "These calculations missed their check against measurements, in every method. On 31 measured rates of molecules in water, ωB97M-V's barriers are 13 kJ/mol (17%) off on average, which is over a hundredfold in rate. It orders 49 of 53 clearly different pairs of molecules' rates rightly, but its differences are about as far off as the measured ones are large. Against 19 etch rates of Si, Ge and their compounds, each taken as one site's barrier, it's 27 kJ/mol (30%) off, and orders only 16 of 21 clear pairs rightly, so it doesn't predict selectivities. Its 22 activation energies are 30 kJ/mol (51%) too low on average. No molecule tested an oxidation, fluoride's attack on Si, or any bond of Si or Ge but Si–O, and nothing tested HfO₂, ZrO₂, a low-k film or any III–V compound but AlN. For Si–Si and Si–H bonds, ωB97M-V's barriers are 4 kJ/mol (5%) off on average against five etch rates of silicon, in baths with no oxidant. In our oxidations by peroxides, ωB97M-V is on average 14 kJ/mol (about 12% of the barrier) above CCSD(T) at 100 highest saddles whose O–O is over 1.7 Å, by up to 49, but on average level with it at 292 shorter ones. So a barrier with a long O–O is probably too high, and its choice between two mechanisms with unlike O–O lengths is unreliable. The products' complex is the lowest oxidised form that was found, which may lie further steps beyond the last saddle. In our own tests, three new searches in place of the one, with an earlier and less thorough way of following them up, moved 102 barriers by 4 kJ/mol (6%) on average, 13 of them by over 10, and by at most 26. Converging and vibrating the structures again in a triple-zeta basis on every atom moved 21 smaller cases' barriers by 1.2 kJ/mol (1.4%) on average, and by at most 4. The forces leave out the grid's response. Adding it, on a finer grid, moved 34 structures' free energies by 0.3 kJ/mol on average (0.4% of a typical barrier), and by at most 3.", "separate_reactants": {"about": "The zero of every level is the cluster alone at 1 mol/L, and the etchant together with its waters at 1 mol/L, each in the continuum.", "cluster": {"centre": "Si10", "centre's_charge": 0.24, "centre's_neighbours": [{"atoms": "Si10–Si8", "group": "SiH(Si)(Si), which leaves", "length_ang": 2.347, "bond_order": 0.99, "charge": 0.03}, {"atoms": "Si10–Si4", "group": "SiH(Si)(Si)", "length_ang": 2.348, "bond_order": 0.99, "charge": 0.03, "angle_from_the_leaving_atom": 110}, {"atoms": "Si10–H25", "group": "H", "length_ang": 1.49, "bond_order": 0.96, "charge": -0.1, "angle_from_the_leaving_atom": 110}, {"atoms": "Si10–H26", "group": "H", "length_ang": 1.49, "bond_order": 0.96, "charge": -0.1, "angle_from_the_leaving_atom": 110}], "highest_filled_eV": -9.508, "lowest_empty_eV": 0.382}, "etchant_with_its_waters": {"molecules": "H₂O₂ + 3 H₂O", "highest_filled_eV": -10.452}}, "mechanism": "oxidation in several steps", "lowest_path_found": [{"point": "the reactants' complex", "molecules": "Si₁₀H₁₆ + H₂O₂ + 3 H₂O", "free_energy_at_25_C_kJ_per_mol": {"ωB97M-V": 28.0, "PBE0-D3(BJ)": 27.0, "r²SCAN-D4": 28.4, "LC-ωPBE-D3(BJ)": 27.4, "ωB97M-V in C-PCM": 37.3}, "energy_without_thermal_terms_by_ωB97M-V_kJ_per_mol": -24.2, "centre": "Si10", "centre's_charge": 0.24, "centre's_neighbours": [{"atoms": "Si10–Si8", "group": "SiH(Si)(Si), which leaves", "length_ang": 2.347, "bond_order": 0.99, "charge": 0.03}, {"atoms": "Si10–Si4", "group": "SiH(Si)(Si)", "length_ang": 2.346, "bond_order": 0.99, "charge": 0.03, "angle_from_the_leaving_atom": 110}, {"atoms": "Si10–H30", "group": "H", "length_ang": 1.485, "bond_order": 0.96, "charge": -0.1, "angle_from_the_leaving_atom": 111}, {"atoms": "Si10–H31", "group": "H", "length_ang": 1.49, "bond_order": 0.96, "charge": -0.1, "angle_from_the_leaving_atom": 109}]}, {"point": "saddle 1", "what": "Between the two ends of its descents, Si8–O11 forms, H32 moves from O11 to O13 and H34 moves from O13 to O15.", "unstable_mode_per_cm": "402i", "that_mode_mostly_changes": ["O13–H34", "O15–H34"], "free_energy_at_25_C_kJ_per_mol": {"ωB97M-V": 102.9, "PBE0-D3(BJ)": 96.4, "r²SCAN-D4": 85.6, "LC-ωPBE-D3(BJ)": 108.4, "ωB97M-V in C-PCM": 113.4}, "energy_without_thermal_terms_by_ωB97M-V_kJ_per_mol": 54.2, "note": "By ωB97M-V, with the thermal terms, it lies under a neighbouring minimum, and so is no barrier from that side.", "centre": "Si10", "centre's_charge": 0.2, "centre's_neighbours": [{"atoms": "Si10–Si8", "group": "SiH(O)(Si)(Si), which leaves", "length_ang": 2.358, "bond_order": 0.94, "charge": 0.29}, {"atoms": "Si10–Si4", "group": "SiH(Si)(Si)", "length_ang": 2.35, "bond_order": 0.99, "charge": 0.03, "angle_from_the_leaving_atom": 112}, {"atoms": "Si10–H30", "group": "H", "length_ang": 1.493, "bond_order": 0.96, "charge": -0.11, "angle_from_the_leaving_atom": 108}, {"atoms": "Si10–H31", "group": "H", "length_ang": 1.49, "bond_order": 0.95, "charge": -0.12, "angle_from_the_leaving_atom": 115}], "other_changing_bonds": [{"atoms": "Si8–O11", "length_ang": 2.045, "bond_order": 0.27}, {"atoms": "O11–H32", "length_ang": 1.569, "bond_order": 0.17}, {"atoms": "O13–H32", "length_ang": 1.022, "bond_order": 0.67}, {"atoms": "O13–H34", "length_ang": 1.271, "bond_order": 0.36}, {"atoms": "O15–H34", "length_ang": 1.155, "bond_order": 0.47}]}, {"point": "intermediate 1", "what": "an intermediate with the bond whole", "molecules": "Si₁₀H₁₇O₂⁻ + H₃O⁺ + 2 H₂O", "free_energy_at_25_C_kJ_per_mol": {"ωB97M-V": 106.9, "PBE0-D3(BJ)": 101.0, "r²SCAN-D4": 90.7, "LC-ωPBE-D3(BJ)": 113.7, "ωB97M-V in C-PCM": 118.8}, "energy_without_thermal_terms_by_ωB97M-V_kJ_per_mol": 52.3, "centre": "Si10", "centre's_charge": 0.19, "centre's_neighbours": [{"atoms": "Si10–Si8", "group": "SiH(O)(Si)(Si), which leaves", "length_ang": 2.359, "bond_order": 0.94, "charge": 0.31}, {"atoms": "Si10–Si4", "group": "SiH(Si)(Si)", "length_ang": 2.351, "bond_order": 0.99, "charge": 0.03, "angle_from_the_leaving_atom": 112}, {"atoms": "Si10–H30", "group": "H", "length_ang": 1.493, "bond_order": 0.95, "charge": -0.12, "angle_from_the_leaving_atom": 108}, {"atoms": "Si10–H31", "group": "H", "length_ang": 1.49, "bond_order": 0.95, "charge": -0.12, "angle_from_the_leaving_atom": 115}]}, {"point": "saddle 2", "what": "Between the two ends of its descents, Si10–O11 forms, Si10–Si8 breaks and O11–O12 breaks.", "unstable_mode_per_cm": "262i", "that_mode_mostly_changes": ["O11–O12", "Si10–O11", "Si8–O11"], "free_energy_at_25_C_kJ_per_mol": {"ωB97M-V": 129.2, "PBE0-D3(BJ)": 125.1, "r²SCAN-D4": 102.0, "LC-ωPBE-D3(BJ)": 149.6, "ωB97M-V in C-PCM": 142.0}, "energy_without_thermal_terms_by_ωB97M-V_kJ_per_mol": 75.5, "centre": "Si10", "centre's_charge": 0.2, "centre's_neighbours": [{"atoms": "Si10–Si8", "group": "SiH(O)(Si)(Si), which leaves", "length_ang": 2.403, "bond_order": 0.84, "charge": 0.37}, {"atoms": "Si10–Si4", "group": "SiH(Si)(Si)", "length_ang": 2.35, "bond_order": 0.99, "charge": 0.03, "angle_from_the_leaving_atom": 110}, {"atoms": "Si10–O11", "group": "O(O)(Si)", "length_ang": 2.663, "bond_order": 0.1, "charge": -0.54, "hydrogen_bonds_accepted": 1, "angle_from_the_leaving_atom": 43}, {"atoms": "Si10–H30", "group": "H", "length_ang": 1.493, "bond_order": 0.94, "charge": -0.12, "angle_from_the_leaving_atom": 105}, {"atoms": "Si10–H31", "group": "H", "length_ang": 1.489, "bond_order": 0.95, "charge": -0.11, "angle_from_the_leaving_atom": 120}], "other_changing_bonds": [{"atoms": "Si8–O11", "length_ang": 1.891, "bond_order": 0.37}, {"atoms": "O11–O12", "length_ang": 1.555, "bond_order": 0.85}]}, {"point": "the products' complex", "molecules": "Si₁₀H₁₆O + 4 H₂O", "free_energy_at_25_C_kJ_per_mol": {"ωB97M-V": -438.5, "PBE0-D3(BJ)": -416.0, "r²SCAN-D4": -428.2, "LC-ωPBE-D3(BJ)": -428.0, "ωB97M-V in C-PCM": -437.8}, "energy_without_thermal_terms_by_ωB97M-V_kJ_per_mol": -495.3, "centre": "Si10", "centre's_charge": 0.86, "centre's_neighbours": [{"atoms": "Si10–Si8", "group": "SiH(O)(Si)(Si), which leaves", "length_ang": 3.16, "bond_order": 0, "charge": 0.67}, {"atoms": "Si10–Si4", "group": "SiH(Si)(Si)", "length_ang": 2.347, "bond_order": 0.95, "charge": -0.02}, {"atoms": "Si10–O12", "group": "O(Si)", "length_ang": 1.663, "bond_order": 0.71, "charge": -0.99, "hydrogen_bonds_accepted": 1}, {"atoms": "Si10–H30", "group": "H", "length_ang": 1.483, "bond_order": 0.93, "charge": -0.14}, {"atoms": "Si10–H31", "group": "H", "length_ang": 1.487, "bond_order": 0.91, "charge": -0.15}]}], "barrier": {"at_25_C_kJ_per_mol": {"ωB97M-V": 129.2, "PBE0-D3(BJ)": 125.1, "r²SCAN-D4": 102.0, "LC-ωPBE-D3(BJ)": 149.6, "ωB97M-V in C-PCM": 142.0}, "range_over_the_methods_kJ_per_mol": 47.6, "that_range_as_percent_of_ωB97M-V's_barrier": 37, "by_ωB97M-V_it_runs": "from the separate reactants to saddle 2", "its_parts_by_ωB97M-V_kJ_per_mol": {"energy_in_a_vacuum": 65.0, "the_continuum": 10.4, "zero_point_energy": -1.3, "thermal_enthalpy": 0.2, "minus_T_times_entropy": 54.9}, "the_same_rise_by_the_structures'_B3LYP-D4_kJ_per_mol": 141.8}, "rates": [{"celsius": 25, "barrier_by_ωB97M-V_kJ_per_mol": 129.2, "log10_of_the_rate_per_second_with_1_mol_per_L_of_etchant": {"ωB97M-V": -9.8, "PBE0-D3(BJ)": -9.1, "r²SCAN-D4": -5.1, "LC-ωPBE-D3(BJ)": -13.4, "ωB97M-V in C-PCM": -12.1}, "log10_of_the_dilute_rate_constant_from_the_separate_reactants_by_ωB97M-V_L_per_mol_s": -9.8}, {"celsius": 80, "barrier_by_ωB97M-V_kJ_per_mol": 139.7, "log10_of_the_rate_per_second_with_1_mol_per_L_of_etchant": {"ωB97M-V": -7.8, "PBE0-D3(BJ)": -7.2, "r²SCAN-D4": -3.8, "LC-ωPBE-D3(BJ)": -10.8, "ωB97M-V in C-PCM": -9.7}}], "net_reaction": {"about": "That bond's reaction with the neutral reagent, between separate molecules in the continuum with no explicit water, each at 1 mol/L but for water, which is pure. The path's own products may differ from these, as by taking up water. Against eight measured equilibria, ωB97M-V's net reactions are 28 kJ/mol (109%) too favourable for the four in which HF replaces a borate's OH, and 6 (47%) off on average for the rest.", "smiles": "OO + [SiH2]1[SiH]2[SiH2][SiH]3[SiH2][SiH]1[SiH2][SiH]([SiH2]2)[SiH2]3 >> O + O1[SiH2][SiH]2[SiH2][SiH]3[SiH2][SiH]1[SiH2][SiH]([SiH2]2)[SiH2]3", "free_energy_at_25_C_kJ_per_mol": {"ωB97M-V": -463.4, "PBE0-D3(BJ)": -438.4, "r²SCAN-D4": -453.0, "LC-ωPBE-D3(BJ)": -452.1, "CCSD(T)": -468.3, "ωB97M-V in C-PCM": -465.5}, "energy_without_thermal_terms_by_ωB97M-V_kJ_per_mol": -477.6}, "other_saddles_or_held_points": {"about": "These are the structures' own B3LYP-D4 energies, with no thermal terms, above the reactants' complex. None is on the paths above.", "list": [{"between": ["the reactants' complex", "an adduct"], "is_a_saddle": true, "energy_kJ_per_mol": 78.5, "changing_bonds_ang": ["Si–O 2.00", "O–H 1.56", "O–H 1.28", "O–H 1.02", "O–H 1.15"]}, {"between": ["the reactants' complex", "the products' complex"], "is_a_saddle": true, "energy_kJ_per_mol": 95.5, "changing_bonds_ang": ["Si–Si 2.53", "Si–O 2.60", "O–O 1.59", "O–H 1.42", "O–H 1.48", "O–H 1.05", "O–H 1.07"]}, {"between": ["an adduct", "a side reaction's product"], "is_a_saddle": true, "energy_kJ_per_mol": 134.6, "changing_bonds_ang": ["Si–H 1.61", "O–O 1.78", "O–H 1.64", "O–H 1.46", "O–H 1.06"]}, {"between": ["an intermediate with the bond broken and a new group on the centre", "an adduct"], "is_a_saddle": true, "energy_kJ_per_mol": 140.7, "changing_bonds_ang": ["Si–Si 2.90"]}]}, "starts_in_the_search": 7949, "series": ["A bond on an edge of a ten-atom cage cut from silicon and capped with H, as on a (100) face, in which what changes is the centre's groups", "Si–Si bonds of a centre with H in cages cut from silicon, in which what changes is the site", "MH₂–M′ in a ten-atom cage, as on a (100) face, in which what changes is the elements", "SiH₂–Si on an edge of a ten-atom cage cut from silicon and capped with H, as on a (100) face with each etchant"], "structures_ang": {"the separate cluster": ["Si 2.608 -0.470 -0.555", "Si 1.339 -1.629 1.045", "Si -0.480 -2.666 -0.016", "Si -1.821 -1.046 -1.058", "Si -0.543 0.114 -2.649", "Si 1.279 1.159 -1.601", "Si 0.479 2.664 0.014", "Si -0.793 1.516 1.619", "Si 0.545 -0.113 2.651", "Si -2.605 0.468 0.556", "H 3.126 -1.426 -1.574", "H 3.776 0.179 0.103", "H 2.189 -2.660 1.708", "H -1.287 -3.418 0.986", "H 0.016 -3.638 -1.030", "H -2.979 -1.706 -1.727", "H -0.052 -0.833 -3.688", "H -1.392 1.138 -3.322", "H 2.089 1.896 -2.615", "H -0.364 3.701 -0.643", "H 1.624 3.352 0.674", "H -1.299 2.478 2.642", "H -0.253 -0.840 3.678", "H 1.694 0.539 3.339", "H -3.433 -0.253 1.562", "H -3.466 1.494 -0.097"], "the reactants' complex": ["Si 3.002 -2.026 -2.209", "Si 2.759 -0.566 -0.386", "Si 1.431 -1.600 1.251", "Si -0.678 -2.114 0.360", "Si -0.416 -3.558 -1.472", "Si 0.895 -2.519 -3.118", "Si -0.148 -0.532 -3.810", "Si -0.401 0.922 -1.982", "Si 1.737 1.406 -1.144", "Si -1.728 -0.146 -0.369", "O -0.775 3.671 0.875", "O -1.610 4.409 1.796", "O -3.283 2.479 2.667", "O -1.404 0.691 3.694", "O 0.634 2.296 2.712", "H 3.665 -3.285 -1.766", "H 3.867 -1.396 -3.245", "H 4.101 -0.249 0.185", "H 2.098 -2.849 1.717", "H 1.281 -0.699 2.427", "H -1.517 -2.771 1.405", "H -1.753 -3.905 -2.031", "H 0.237 -4.823 -1.033", "H 1.055 -3.435 -4.286", "H 0.673 0.120 -4.868", "H -1.481 -0.845 -4.397", "H -1.065 2.179 -2.434", "H 1.664 2.406 -0.046", "H 2.564 1.992 -2.237", "H -1.980 0.755 0.783", "H -3.045 -0.488 -0.977", "H -0.181 3.159 1.491", "H -2.274 3.723 2.088", "H -3.721 2.037 1.923", "H -2.673 1.800 3.036", "H -1.428 -0.203 3.315", "H -1.419 0.557 4.655", "H -0.026 1.663 3.078", "H 1.344 1.744 2.353"], "saddle 1": ["Si 4.257 -0.319 0.235", "Si 3.464 0.541 -1.796", "Si 2.647 2.684 -1.315", "Si 0.765 2.444 0.062", "Si 1.366 1.403 2.076", "Si 2.418 -0.649 1.652", "Si 0.907 -2.138 0.637", "Si -0.293 -1.133 -1.113", "Si 1.680 -0.795 -2.553", "Si -0.865 1.153 -1.033", "O -2.059 -1.425 -0.124", "O -2.395 -2.834 -0.005", "O -2.444 -0.516 2.263", "O -4.478 -0.405 -0.678", "O -4.542 0.553 1.701", "H 5.246 0.601 0.866", "H 4.943 -1.626 0.023", "H 4.596 0.648 -2.767", "H 3.679 3.527 -0.645", "H 2.242 3.390 -2.565", "H 0.184 3.787 0.365", "H 0.138 1.175 2.895", "H 2.262 2.292 2.870", "H 2.879 -1.231 2.949", "H 1.712 -3.275 0.098", "H 0.046 -2.703 1.715", "H -0.893 -2.041 -2.141", "H 2.301 -2.114 -2.911", "H 1.291 -0.208 -3.880", "H -0.976 1.650 -2.437", "H -2.170 1.451 -0.378", "H -2.202 -0.896 1.346", "H -2.517 -3.101 -0.935", "H -3.547 0.076 2.044", "H -1.754 0.129 2.492", "H -3.550 -0.766 -0.587", "H -4.426 0.275 -1.367", "H -4.636 0.225 0.731", "H -5.276 0.170 2.212"], "intermediate 1": ["Si 4.242 -0.291 0.150", "Si 3.419 0.563 -1.872", "Si 2.593 2.698 -1.373", "Si 0.723 2.438 0.019", "Si 1.358 1.405 2.026", "Si 2.424 -0.637 1.591", "Si 0.944 -2.142 0.560", "Si -0.319 -1.150 -1.154", "Si 1.636 -0.779 -2.624", "Si -0.899 1.135 -1.076", "O -2.016 -1.442 -0.087", "O -2.350 -2.849 0.077", "O -2.441 -0.404 2.308", "O -4.444 -0.544 -0.668", "O -4.626 0.530 1.580", "H 5.232 0.637 0.769", "H 4.936 -1.594 -0.068", "H 4.545 0.685 -2.848", "H 3.624 3.544 -0.706", "H 2.173 3.409 -2.615", "H 0.131 3.774 0.330", "H 0.149 1.173 2.871", "H 2.266 2.300 2.800", "H 2.901 -1.224 2.880", "H 1.767 -3.258 0.005", "H 0.091 -2.751 1.629", "H -0.922 -2.054 -2.178", "H 2.267 -2.089 -3.003", "H 1.237 -0.180 -3.942", "H -1.002 1.629 -2.481", "H -2.209 1.436 -0.431", "H -2.177 -0.796 1.420", "H -1.847 -3.101 0.874", "H -3.703 0.179 1.984", "H -1.772 0.268 2.516", "H -3.500 -0.872 -0.567", "H -4.428 0.097 -1.396", "H -4.646 0.114 0.605", "H -5.355 0.141 2.095"], "saddle 2": ["Si -0.143 2.314 3.356", "Si -1.514 1.559 1.610", "Si -1.751 -0.774 1.679", "Si 0.331 -1.843 1.856", "Si 1.601 -0.928 3.600", "Si 1.973 1.332 3.094", "Si 2.746 1.582 0.877", "Si 1.279 0.707 -0.919", "Si -0.442 2.217 -0.373", "Si 1.590 -1.532 -0.103", "O 0.223 -0.362 -2.067", "O -0.530 0.309 -3.250", "O -1.139 -2.818 -2.519", "O -2.934 0.091 -2.427", "O -0.470 -1.611 -4.889", "H -0.715 1.969 4.689", "H -0.062 3.801 3.281", "H -2.866 2.186 1.707", "H -2.610 -1.159 2.836", "H -2.448 -1.242 0.444", "H 0.107 -3.302 2.085", "H 0.907 -1.063 4.913", "H 2.883 -1.684 3.696", "H 2.905 1.911 4.111", "H 4.121 0.983 0.873", "H 2.983 3.056 0.718", "H 2.175 1.204 -2.008", "H -1.470 2.393 -1.439", "H 0.145 3.567 -0.128", "H 3.033 -1.614 0.274", "H 1.348 -2.689 -1.008", "H -2.084 -2.679 -2.355", "H -3.277 0.938 -2.097", "H -0.716 -2.269 -4.192", "H -0.702 -2.022 -2.149", "H -1.514 0.259 -2.930", "H -2.936 -0.497 -1.653", "H 0.414 -1.869 -5.196", "H -0.442 -0.421 -3.994"], "the products' complex": ["Si -3.003 -2.168 1.046", "Si -0.859 -2.263 0.094", "Si 0.794 -1.954 1.736", "Si 0.428 -0.082 3.110", "Si -1.776 -0.023 3.908", "Si -3.293 -0.101 2.121", "Si -2.960 1.666 0.608", "Si -0.954 1.499 -0.617", "Si -0.764 -0.629 -1.588", "Si 0.879 1.894 1.926", "O 2.674 1.725 -1.415", "O 0.391 1.737 0.344", "O 2.770 -0.933 -4.231", "O 1.676 1.577 -3.956", "O 3.522 -0.899 -1.578", "H -3.181 -3.264 2.038", "H -4.024 -2.344 -0.024", "H -0.645 -3.607 -0.519", "H 0.822 -3.168 2.599", "H 2.128 -1.835 1.082", "H 1.371 -0.137 4.266", "H -1.972 1.219 4.706", "H -2.027 -1.189 4.800", "H -4.682 -0.003 2.658", "H -4.056 1.636 -0.401", "H -3.024 2.972 1.322", "H -0.933 2.565 -1.655", "H -1.912 -0.830 -2.517", "H 0.497 -0.745 -2.363", "H 2.335 2.177 1.888", "H 0.177 3.056 2.531", "H 1.934 1.765 -0.780", "H 2.096 2.263 -4.496", "H 2.339 -0.042 -4.226", "H 2.055 -1.556 -4.432", "H 2.013 1.727 -3.035", "H 2.988 0.789 -1.379", "H 2.940 -1.470 -1.054", "H 3.237 -1.026 -2.517"]}, "run_times": ["search by a learned potential (OrbMol-v2) plus a model of solvation (39 atoms): 973 s on 32 vCPUs (Intel Xeon).", "convergence of saddles, with the descents to their ends, by B3LYP-D4 in C-PCM water, in PySCF, 11 runs (39 atoms): 390 to 4,653 s each on 16 vCPUs (AMD EPYC).", "relaxation of the lowest candidates by B3LYP-D4 in C-PCM water, in PySCF, 6 runs (26 to 39 atoms): 52 to 2,263 s each on 16 vCPUs (AMD EPYC, Intel Xeon).", "vibrations by B3LYP-D4 in C-PCM water, in PySCF, 12 runs (26 to 39 atoms): 543 to 1,858 s each on 32 vCPUs (AMD EPYC, Intel Xeon).", "def2-TZVPD single points in PySCF, in four functionals in SMD water, and in ωB97M-V also in C-PCM and a vacuum, 8 runs (39 atoms): 849 to 1,285 s each on 16 vCPUs (AMD EPYC, Intel Xeon).", "search by a learned potential (OrbMol-v2) plus a model of solvation, 4 runs (13 to 27 atoms): 37 to 319 s each on 16 vCPUs (AMD EPYC, Intel Xeon).", "relaxation of the lowest candidates by B3LYP-D4 in C-PCM water, in PySCF, 3 runs (3 to 13 atoms): 17 to 130 s each on 4 vCPUs (AMD EPYC).", "vibrations by B3LYP-D4 in C-PCM water, in PySCF, 3 runs (3 to 13 atoms): 7 to 184 s each on 4 vCPUs (AMD EPYC, Intel Xeon).", "search by a learned potential (OrbMol-v2) plus a model of solvation, 2 runs (3 to 4 atoms): 10 to 60 s each on 4 vCPUs (AMD EPYC).", "def2-TZVPD single points in PySCF, in four functionals in SMD water, and in ωB97M-V also in C-PCM and a vacuum, 4 runs (3 to 26 atoms): 18 to 874 s each on 4 vCPUs (AMD EPYC, Intel Xeon).", "def2-TZVPD single points in PySCF, in four functionals in SMD water, and in ωB97M-V also in C-PCM and a vacuum (27 atoms): 681 s on 8 vCPUs (Intel Xeon)."]}